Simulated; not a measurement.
{"formula": "RbLaSi(CN2)4", "space_group": "I-4", "property": "electronic permittivity and Born charges", "method": {"name": "HSE06 perturbation theory, with the ions held, on the structure from r²SCAN", "program": "dft", "known_error": "In our tests of HSE06 on 19 crystals without moments, the electronic permittivity was typically 2% from the measured one, and at worst 35% too low."}, "notes": ["The indices and the reflectance, at normal incidence, hold well below the gap and above the vibrations, and the polarisability is by Clausius and Mossotti's relation. A single permittivity is a mean over directions, and the single index and the reflectance follow from the mean electronic permittivity. The principal indices are listed lowest first, and the birefringence is their spread.", "Tensors have x along a and y in the plane of a and b, and a Born tensor is that of the atom at its site's listed position, with a row for each direction of the field. An element's sites are numbered in the structure's order.", "The structure's stability wasn't tested in HSE06.", "The remaining notes are on the crystal's structure and ground state.", "The gap in r²SCAN is typically 20 to 30% too narrow, by our tests."], "structure": {"cell": {"a": 8.516, "c": 6.865}, "sites": [["Rb", "2a", 0, 0, 0], ["La", "2c", 0, 0.5, 0.25], ["Si", "2d", 0, 0.5, 0.75], ["C", "8g", 0.1896, 0.2759, 0.632], ["N", "8g", 0.0956, 0.6222, 0.9089], ["N", "8g", 0.1566, 0.7446, 0.3338]], "relaxed_in": "r²SCAN", "starting_structure": "a calculated one from the Materials Project"}, "values": {"electronic_permittivity": 2.98, "refractive_index": 1.73, "principal_refractive_indices": [1.593, 1.789, 1.789], "birefringence": 0.196, "reflectance_below_the_gap": 0.071, "electronic_polarisability_Å3_per_formula_unit": 23.6, "electronic_permittivity_tensor": [[3.2, 0, 0], [0, 3.2, 0], [0, 0, 2.54]], "born_charges_e": [{"site": "Rb", "mean": 1.21, "tensor": [[1.27, -0.08, 0], [0.08, 1.27, 0], [0, 0, 1.11]]}, {"site": "La", "mean": 4.66, "tensor": [[4.83, 0.63, 0], [-0.63, 4.83, 0], [0, 0, 4.32]]}, {"site": "Si", "mean": 3.68, "tensor": [[4.04, 0.4, 0], [-0.4, 4.04, 0], [0, 0, 2.95]]}, {"site": "C", "mean": 1.54, "tensor": [[1.25, -2.15, 0.48], [-1.64, 3.12, -0.69], [0.36, -0.66, 0.24]]}, {"site": "N1", "mean": -2.27, "tensor": [[-3.1, -1.46, 0.23], [-1.5, -2.15, 0.11], [0.3, 0.09, -1.55]]}, {"site": "N2", "mean": -1.66, "tensor": [[-2.36, -1.33, -0.48], [-1.33, -1.83, -0.33], [-0.44, -0.27, -0.79]]}]}, "ground_state": {"method": "r²SCAN", "program": "dft", "energy_above_hull_meV_per_atom": 23, "magnetic_order": "none"}, "run_times": {"this_property": ["HSE06 single point (15 atoms, 3×3×3 k-mesh): 15 s on 16 vCPUs (AMD EPYC).", "HSE06 DFPT permittivity and Born charges with their ground state (15 atoms, 3×3×3 k-mesh, further k-points of its own for the field's response): 39 s on 16 vCPUs (AMD EPYC).", "Together these used 14 vCPU-minutes."]}}